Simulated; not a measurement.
{"formula": "GdGa6", "space_group": "P4/nbm", "property": "magnetic moments under pressure", "method": {"name": "r²SCAN, from cells of slightly less and more volume with the shape and atoms relaxed, at 0 K", "program": "dft", "known_error": "In our tests of r²SCAN on three strongly magnetic metals, the net moment's fall with pressure was within 12% of the measured one in two of them, but three times too small in YFe₂, and in 29 crystals whose d ln m/d ln V was 1 or more, another meta-GGA found no magnetic order in half, and typically differed by a factor of two in the rest."}, "notes": ["The remaining notes are on the crystal's structure and ground state.", "r²SCAN can choose the wrong magnetic order in a metal."], "caution": "Some of these results are doubtful; see the notes after them.", "structure": {"origin_choice": 2, "cell": {"a": 5.948, "c": 7.541}, "sites": [["Gd", "2c", 0.75, 0.25, 0], ["Ga", "4g", 0.25, 0.25, 0.1612], ["Ga", "8m", 0.0591, 0.9409, 0.3488]], "relaxed_in": "r²SCAN", "starting_structure": "a calculated one from the Materials Project"}, "values": {"log_moment_slope_with_log_volume": 0.05, "hydrostatic_bulk_modulus_GPa": 67.3}, "ground_state": {"method": "r²SCAN", "program": "dft", "energy_above_hull_meV_per_atom": 0, "magnetic_order": "antiferromagnetic"}, "notes_on_the_results": {"notes": ["With 2% less and more volume (steps of 0.02 in ln V), and the shape and atoms relaxed, in the same magnetic order, the pressure changes by +1.41 and −1.28 GPa, which is a bulk modulus of 67.3 GPa. Each 1% of volume changes a by 0.40% and c by 0.20%.", "The integral of the spin density's size, which is 1.07 μB per atom, changes by −0.10% when squeezed and by +0.11% when stretched, so d ln m/d ln V is 0.05.", "Its elastic constants didn't settle whether the structure is mechanically stable, and these results are for it with its symmetry kept."]}, "run_times": {"this_property": ["r²SCAN relaxation in a fixed cell, 5 runs (14 atoms, 360 k-points, spin-polarised): from 26 s (2 steps) to 77 s (4 steps) on 16 vCPUs (AMD EPYC), summing to 4.2 min."]}}